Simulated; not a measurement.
{"formula": "K2TcBrCl5", "space_group": "I4mm", "property": "relaxed structure and formation energy", "method": {"name": "r²SCAN+rVV10", "program": "dft"}, "notes": ["A learned potential took the relaxation's first steps, and DFT finished it. No distortion of lower symmetry was looked for, except any that an order of spins or orbitals brings, so the crystal may be unstable against one.", "The hull is built from a list of measured and predicted phases of these elements, in the same method. Most of those were relaxed by a learned potential and then loosely by DFT, which in a few left the potential's cell as it was.", "In our tests the cohesive energies of 22 transition metals missed by 0.4 eV per atom on average, and a compound carries its elements' errors in proportion.", "The density takes Tc's mass number as 98.", "A label such as Cl1 counts that element's sites, in the structure's order.", "The formation energy is relative to bcc K, hcp Tc, solid Br₂ and Cl₂ molecules.", "Our list of phases has no other structure of this formula, so none was compared.", "Technetium has no stable isotope, so this crystal is radioactive.", "Its gap is called direct or indirect in the zone of the magnetic cell, which is twice as large as the crystal's primitive cell and folds its bands.", "Without a U, the gap in r²SCAN+rVV10 of a compound with moments on an open d shell can be several times too narrow.", "r²SCAN+rVV10 can choose the wrong magnetic order, or give one to a crystal that really has none."], "structure": {"cell": {"a": 6.92, "c": 9.907}, "sites": [["K", "4b", 0, 0.5, 0], ["Tc", "2a", 0, 0, 0.2491], ["Br", "2a", 0, 0, 0.5018], ["Cl", "2a", 0, 0, 0.0101], ["Cl", "8c", 0.2407, 0.2407, 0.2509]], "relaxed_in": "r²SCAN+rVV10", "before_relaxation": {"source": "a calculated one from the Alexandria database", "space_group": "I4mm", "cell": {"a": 7.167, "c": 10.188}, "sites": [["K", "4b", 0, 0.5, 0], ["Tc", "2a", 0, 0, 0.2494], ["Br", "2a", 0, 0, 0.4979], ["Cl", "2a", 0, 0, 0.0157], ["Cl", "8c", 0.2342, 0.2342, 0.2507]]}}, "values": {"formation_energy_eV_per_atom": -1.634, "energy_above_hull_meV_per_atom": 5, "cohesive_energy_eV_per_atom": 3.47, "band_gap_eV": 1.89, "gap_is_direct": false, "least_direct_gap_eV": 2.06, "density_g_per_cm3": 3.03, "volume_Å3_per_atom": 26.36, "magnetic_order": "antiferromagnetic", "kind_of_order_is_decided_in_this_method": true, "net_moment_μB_per_formula_unit": 0.0, "dimensions_of_bonding": 3, "is_polar": true, "nearest_neighbours_Å": {"Tc–Cl": 2.36, "Tc–Br": 2.5, "K–Br": 3.46}, "neighbours": {"K": "2 Br at 3.46 Å and 10 Cl (2 at 3.46, 4 at 3.48 and 4 at 3.49 Å) [KBr₂Cl₁₀ cuboctahedron]", "Tc": "5 Cl (4 at 2.36 and 1 at 2.37 Å) and 1 Br at 2.50 Å [TcCl₅Br octahedron]", "Br": "1 Tc at 2.50 Å and 4 K at 3.46 Å", "Cl1": "1 Tc at 2.37 Å and 4 K at 3.46 Å", "Cl2": "1 Tc at 2.36 Å and 4 K (2 at 3.48 and 2 at 3.49 Å)"}, "lowest_mixture_of_other_formulas": [{"formula": "K2TcCl6", "space_group": "Fm-3m", "share_of_atoms": 0.833, "formation_energy_eV_per_atom": -1.712, "structure_is_from": "the Materials Project"}, {"formula": "K2TcBr6", "space_group": "P2_1/c", "share_of_atoms": 0.167, "formation_energy_eV_per_atom": -1.272, "structure_is_by_analogy": true}], "energy_above_that_mixture_meV_per_atom": 5}, "notes_on_the_results": {"on_the_method": {"known_error": "On compounds with a large volume per atom in our tests, it missed measured formation enthalpies by 0.06 eV per atom and volumes by 1.7% on average. Its competing phases and elements may have used any of our builds. Put on one zero, their energies agreed within 0.13 meV per atom in nine of ten, but about one magnetic run in fifty ended in another state."}}, "run_times": {"relaxation_and_ground_state": ["The learned potential PET-MAD, first guess at the structure, which DFT may not use (9 atoms): 11 s on 4 vCPUs (AMD EPYC).", "r²SCAN+rVV10 single point, 7 runs: from 9 s (9 atoms, 75 k-points, light settings) to 31 s (9 atoms, 200 k-points, spin-polarised) on 4 vCPUs (Intel Xeon), summing to 2.2 min.", "r²SCAN+rVV10 single point, 3 runs (18 atoms, spin-polarised): from 10 s (32 k-points, light settings) to 18 s (100 k-points) on 16 vCPUs (Intel Xeon), summing to 41 s.", "r²SCAN+rVV10 relaxation (9 atoms, 75 k-points, spin-polarised, 5 steps): 6 s on 16 vCPUs (AMD EPYC).", "r²SCAN+rVV10 single point with band energies, 2 runs (18 atoms, 100 k-points, spin-polarised): 30 s (bands at 14 k-points) and 72 s (bands at 34 k-points) on 16 vCPUs (Intel Xeon).", "Together these used 49 vCPU-minutes."]}}